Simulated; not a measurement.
{"formula": "Pb4SeS3", "space_group": "Cmmm", "property": "band gap", "method": {"name": "HSE06, without phonons or spin–orbit coupling, but for the values that name the coupling", "program": "dft", "known_error": "In our tests on 56 compounds of Tl, Pb or Bi, HSE06 without spin–orbit coupling missed the measured gap by 0.5 eV on average, and was usually too wide."}, "notes": ["The change that spin–orbit coupling makes to the gap is from HSE06 made self-consistent with it.", "The gap with the coupling is the one to compare with measurement.", "In our tests on 16 gaps under 4 eV, HSE06 with the coupling was 0.2 eV narrower than measured on average, and it can be 1 eV narrower in an ionic crystal.", "Coordinates of k are in the reciprocal axes of the conventional cell."], "caution": "Some of these results are doubtful; see the notes after them.", "values": {"band_gap_eV": 0.71, "gap_type": "direct", "valence_top_at": "zone-boundary point k = (0, 1, 0.5)", "conduction_bottom_at": "zone-boundary point k = (0, 1, 0.5)", "least_direct_gap_eV": 0.71, "band_gap_with_spin_orbit_eV": 0.19, "least_direct_gap_with_spin_orbit_eV": 0.19}, "structure": {"cell": {"a": 8.473, "b": 11.985, "c": 4.237}, "sites": [["Pb", "4g", 0.2437, 0, 0], ["Pb", "4j", 0, 0.247, 0.5], ["Se", "2c", 0.5, 0, 0.5], ["S", "2d", 0, 0, 0.5], ["S", "4e", 0.25, 0.25, 0]], "relaxed_in": "r²SCAN+rVV10", "starting_structure": "a calculated one from the Alexandria database"}, "ground_state": {"method": "r²SCAN+rVV10", "program": "dft", "energy_above_hull_meV_per_atom": 5, "band_gap_eV": 0.51, "band_gap_with_spin_orbit_eV": 0.0, "magnetic_order": "none"}, "notes_on_the_results": {"notes": ["The valence bands are as high at Γ, to within 0.01 eV.", "In so narrow a gap the coupling may have inverted the bands, which this calculation doesn't check."]}, "run_times": {"this_property": ["HSE06 single point with band energies, 2 runs (8 atoms): 23 s (54 k-points, bands at 3 k-points) and 31 s (105 k-points, bands at 4 k-points) on 16 vCPUs (Intel Xeon).", "HSE06+SOC single point (8 atoms, 54 k-points): 2.5 min on 16 vCPUs (Intel Xeon).", "HSE06+SOC single point with band energies, 2 runs (8 atoms, 54 k-points, bands at 4 k-points): 77 s to 3.3 min each on 16 vCPUs.", "Together these used 2.1 vCPU-hours."]}}